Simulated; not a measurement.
{"defect": "a vacancy of O", "passivant": "2 Al in place of 2 Hf beside it", "place": "1.2 Å into the amorphous HfO₂ from interface 1, amorphous HfO₂ under amorphous SiO₂", "stack": "amorphous HfO₂ on amorphous SiO₂", "series": ["the passivants of one O vacancy (at O222, a vacancy of O) in a stack of amorphous HfO₂ on amorphous SiO₂, by the passivant"], "model": "The clean cell has 225 atoms and is 11.0 × 11.0 Å in the plane. It repeats 12 Å of amorphous HfO₂ and 12 Å of amorphous SiO₂, with no vacuum. The periodic stack has 12 Å of amorphous HfO₂ and 12 Å of amorphous SiO₂, with two abrupt interfaces and no hydrogen. Both glasses were melted and quenched together, with walls to keep their cations from mixing, on the learned potential NEP89, and then annealed on the learned potential PET-MAD, while a restraint kept the layers from polarising along the normal. This one was chosen from 12 that r²SCAN relaxed, by their energies, gaps, built-in fields and odd coordinations. r²SCAN aged it by keeping whichever of 441 local disturbances lowered it, and relaxed its atoms and its period at a fixed area. It is one model of many possible local structures.", "method": "Plane-wave PAW DFT in our DFT code, with waves that fade out about a cutoff of 510 eV and end at 561, the one k-point (¼, ¼, ¼) and 0.01 eV of Gaussian smearing. The meta-GGA r²SCAN and the screened hybrid HSE06 each relaxed all the atoms, at a fixed lattice. The learned potential PET-MAD, which knows no charge, relaxed 34 starts of the bare defect and 112 with the passivant, and proposed their forms. Rough neutral single points, and then the relaxed states' orbitals, suggested which charges could be stable with the Fermi level between about -0.8 and 6.7 eV on HSE06's scale below. No charge past ±4 was tried, nor past ±2 in a cell that differs from the clean one only by an O atom or an added H. r²SCAN relaxed the likeliest forms, and any that were built by rule, with the charge +2, +1, 0 or −1 when bare and +2, +1, 0, −1, −2, −3 or −4 with the passivant. In each charge that the bare defect or the passivated one held, it also relaxed any new form among the lowest two that another learned potential found from those forms and 32 or more distortions. For the bare and the passivated defect that search had two rounds, whose starts and forms are counted together, repeats included. The second had more and other distortions, and handed up to twice as many forms to r²SCAN. HSE06 relaxed the lowest of them, and further starts. Each charge's lowest state was then solved again with a free spin and a search for lower electronic states. A charge counts only if it stays at the defect, and its periodic images are removed by this study's own solution of Komsa and Pasquarello's model for layered dielectrics. The single points are only of the charges that HSE06 holds. So small a cell can't show a shallow level. A layer's band edges are calculated apart, in the same functional on a k-mesh, and lined up by the potential at its inner atoms. They are the bulk material's, and lack a thin layer's confinement, though a monolayer's are those of the lone sheet. A crystal's have r²SCAN's shift from spin–orbit coupling, which nothing else has, and a glass's lie in the tails of its bands. No energy has vibrations or temperature.", "known_errors": "Against 10 measured activation energies of H₂'s reaction with dangling bonds and of the H's loss, with zero-point terms, HSE06 was 0.35 eV off on average (16% of their size). That missed our marks, but beat predicting no change between like cases. The others' mean misses were: HISS 0.36 eV (17%), r²SCAN 0.39 eV (18%). At the Si and Ge of a channel, its barriers counted from H₂ in the gas were on average 0.33 eV too low (21%), and its energies to free an H atom 0.48 eV too high (18%). Some of the measured barriers count from H₂ dissolved in the oxide, which could move that first error by 0.1 eV (6%) either way. Those are all in Si, SiGe, SiC or SiO₂, and no other material's, passivant's or step's energy was checked. r²SCAN's anharmonic X–H stretches were on average 2.6% from 12 measured ones, some of them on free surfaces. That failed our check, as it did no better between like cases than predicting no change. Against 10 measured levels of dangling bonds at Si and SiC under SiO₂, HSE06 was 0.58 eV off on average (28% of the gap). That failed our check, as it did no better between like cases than predicting no change. On Si its +1/0 levels were on average 0.31 eV too low (28%), and its 0/−1 levels 0.13 eV too high (12%). On SiC those of a C adatom over a second-layer C, which may not be the measured centre, were 2.01 eV too high (62%). Against 46 measured levels of main-group defects in bulk crystals, placed in the middle of such stacks' channels, HSE06 gave a value for 43, and was 0.13 eV off on average (7% of the gap). That missed our marks, but beat predicting no change between like cases. Against 24 measured levels of transition metals placed likewise, HSE06 was 0.18 eV off on average (13% of the gap). That passed our check. Against 9 measured levels in insulators, which are less surely assigned, HSE06 gave a value for 7, and was 0.54 eV off on average (8% of the insulator's calculated gap), mostly too low. That missed our marks, but beat predicting no change between like cases. Against 36 measured valence offsets at insulators, HSE06 was 0.73 eV off on average (36% of their size), mostly too low. That missed our marks, but beat predicting no change between like cases. HSE06's isotropic hyperfine couplings were a median of 22% from 9 measured ones. That missed our marks, but beat predicting no change between like cases. This stack's HSE06 barrier for holes from amorphous HfO₂ into amorphous SiO₂, as a mean over its interfaces, is 0.37 eV (36%) under the median of 2 laboratories' measurements. A 4×4 k-mesh moved r²SCAN's formation energies of seven defects by up to 0.03 eV (about 1%) in a stack on Si that is 12 Å wide, and a Si vacancy's by 0.18 eV (about 5%) in one of 11 Å. The search for forms had one round unless the method says two, and it can miss a lower one, above all in a glass. After one round, a harder search put some charge over 0.1 eV lower in r²SCAN in 18 of 70 random defects, by 0.55 eV on average (19% of those formation energies) and up to 1.3. After two, a third round did so in 8 of 50 others, by 0.47 eV on average (23% of those formation energies) and up to 1.0. A state with fewer than two unpaired electrons had our DFT code's light search for lower electronic states, and its standard one lowered none of 180 such states. In 139 defects, VASP's r²SCAN levels on the same structures differed by 0.02 eV on average (0.8% of the first layer's HSE06 gap). In 73 cases drawn at random, a wider search from another seed found a passivated form over 0.1 eV lower in r²SCAN for 21, by up to 3.44 eV (74% of its binding energy). In 69 cases, VASP's r²SCAN binding energy on the same structures differed by 0.03 eV on average (0.5%).", "notes": ["Bare: In r²SCAN charge +2 lies 0.79 eV lower, by its relaxation alone, once the defect has moved to a site nearby, which isn't counted here.", "Bare: No vacancy was annealed. An ionic glass can close up around an ionised one, so charge +2 may reach lower forms, which would raise its levels. In two bulk cells of amorphous IGZO, anneals gained 0.5 to 0.9 eV, though much of that may have been the glass's own ageing.", "With the passivant: In r²SCAN charge +2 lies 0.70 eV lower, by its relaxation alone, once the defect has moved to a site nearby, which isn't counted here.", "With the passivant: In r²SCAN charge −1 lies 0.47 eV lower, by its relaxation alone, once the defect has moved to a site nearby, which isn't counted here.", "With the passivant: In r²SCAN charge −2 lies 0.31 eV lower, by its relaxation alone, once the defect has moved to a site nearby, which isn't counted here.", "With the passivant: In HSE06 these atoms have left their sites in the clean stack, by up to 1.6 Å: in charge 0 and −2, Al227. The energies and levels of such a charge include that rearrangement.", "With the passivant: In HSE06's charge +2 the stack's own anions have bonded to each other (O80–O195), which takes two holes. A level that makes such a bond may be the stack's own, and the search reaches it beside only some defects.", "With the passivant: A level within about 1 eV of an edge of amorphous HfO₂ may be that of a carrier which the glass traps by itself, beside the defect.", "With the passivant: At a level outside the gap of amorphous HfO₂, one of the two charges would in time give its carrier to those bands. It stays at the defect here, since this thin cell's gap is wider or its own atoms hold it."], "conventions": "Edges, levels and orbitals count from each functional's own valence edge of amorphous HfO₂, where that layer comes nearest to the bare defect. A built-in field makes that edge vary with depth, which moves any energy that changes the charge. A binding energy is what it takes to remove the passivant, and a reaction energy is negative where passivation gives energy off. A solid element has its r²SCAN structure, a dense k-mesh, and no spin unless it's Cr, Mn, Fe, Co or Ni. A hybrid's energy for a metal is a doubtful zero, as the program often warned there of an unstable state, and its search lowered Co and Ni by 0.1 to 0.3 eV an atom. An energy at an edge or at mid-gap has the Fermi level there in amorphous HfO₂, and each defect in its lowest held charge. Atoms keep their numbers in the clean stack, added ones follow those, and z runs across the layers. Each near atom is at its periodic image nearest the defect, so a bond may cross the cell's edge. An IAO charge is an atom's charge in our DFT code's intrinsic atomic orbitals.", "band_edges_eV": {"HSE06": {"amorphous HfO₂": {"valence": 0.0, "conduction": 5.55}, "amorphous SiO₂": {"valence": -0.81, "conduction": 6.66}}, "HISS": {"amorphous HfO₂": {"valence": 0.0, "conduction": 6.36}, "amorphous SiO₂": {"valence": -0.92, "conduction": 7.62}}, "TASK": {"amorphous HfO₂": {"valence": 0.0, "conduction": 5.32}, "amorphous SiO₂": {"valence": -0.83, "conduction": 7.67}}, "r²SCAN": {"amorphous HfO₂": {"valence": 0.0, "conduction": 4.44}, "amorphous SiO₂": {"valence": -0.73, "conduction": 5.63}}}, "reaction_energy_at_mid-gap_eV": {"exchanging atoms with fcc Al and hcp Hf": {"HSE06": 2.15, "HISS": 2.48, "r²SCAN": 1.66}}, "effect on the gap of amorphous HfO₂": {"bare, it has a deep level in the gap; with the passivant, it has a deep level in the gap": ["HSE06", "HISS", "TASK"], "bare, it has a deep level in the gap; with the passivant, it is neutral across the gap": ["r²SCAN"]}, "lowest_held_charges_as_the_Fermi_level_rises_through_that_gap": {"bare": {"HSE06": ["+2", "0"], "HISS": ["+2", "0"], "TASK": ["+2", "0"], "r²SCAN": ["+2", "0"]}, "passivated": {"HSE06": ["+2", "0", "−2"], "HISS": ["+2", "0", "−2"], "TASK": ["0", "−2"], "r²SCAN": ["0"]}}, "charge_transition_levels_eV": {"bare": {"+2/+1, which are never the lowest together in HSE06": {"HSE06": 3.97, "HISS": 4.49, "TASK": 3.62, "r²SCAN": 3.05}, "+2/0": {"HSE06": 3.84, "HISS": 4.39, "TASK": 3.49, "r²SCAN": 3.01}, "+1/0, which are never the lowest together in HSE06": {"HSE06": 3.7, "HISS": 4.3, "TASK": 3.35, "r²SCAN": 2.97}}, "passivated": {"+2/+1, which are never the lowest together in HSE06": {"HSE06": 1.45, "HISS": 2.01, "TASK": 0.57, "r²SCAN": 0.46}, "+2/0": {"HSE06": 0.37, "HISS": 0.84, "TASK": -0.52, "r²SCAN": -0.45}, "+1/0, which are never the lowest together in HSE06": {"HSE06": -0.7, "HISS": -0.33, "TASK": -1.61, "r²SCAN": -1.37}, "0/−1, which are never the lowest together in HSE06": {"HSE06": 6.18, "HISS": 6.82, "TASK": 5.91, "r²SCAN": 5.39}, "0/−2": {"HSE06": 5.4, "HISS": 6.11, "TASK": 5.2, "r²SCAN": 4.68}, "−1/−2, which are never the lowest together in HSE06": {"HSE06": 4.61, "HISS": 5.41, "TASK": 4.49, "r²SCAN": 3.97}}}, "agreement_of_the_functionals": {"all_give_the_reaction_with_the_elements_one_sign": true}, "bare_at_mid-gap_in_HSE06": [{"charge": "+2", "net_spin_moment_mu_B": 0, "atoms": [{"atom": "Hf24", "bonds_angstrom": {"O72": 1.946, "O191": 2.018, "O162": 2.038, "O195": 2.071, "O80": 2.075}, "iao_charge": 1.65, "iao_charge_in_the_clean_stack": 1.61}, {"atom": "Hf40", "bonds_angstrom": {"O46": 1.954, "O207": 2.05, "O114": 2.058, "O198": 2.083, "O209": 2.088}, "iao_charge": 1.69, "iao_charge_in_the_clean_stack": 1.68}, {"atom": "Hf20", "bonds_angstrom": {"O50": 2.0, "O195": 2.068, "O91": 2.097, "O106": 2.138, "O69": 2.152, "O109": 2.165}, "iao_charge": 1.53, "iao_charge_in_the_clean_stack": 1.57}, {"atom": "Hf3", "bonds_angstrom": {"O78": 1.927, "O80": 1.997, "O120": 2.005, "O79": 2.024, "O109": 2.162}, "iao_charge": 1.51, "iao_charge_in_the_clean_stack": 1.56}, {"atom": "O114", "bonds_angstrom": {"Hf40": 2.058, "Hf36": 2.079, "Hf25": 2.21}, "bond_angles_degrees": [102.7, 106.7, 109.1], "iao_charge": -0.8, "iao_charge_in_the_clean_stack": -0.81}, {"atom": "Hf10", "bonds_angstrom": {"O179": 1.921, "O177": 2.014, "O215": 2.021, "O91": 2.035, "O195": 2.404}, "iao_charge": 1.62, "iao_charge_in_the_clean_stack": 1.6}, {"atom": "O220", "bonds_angstrom": {"Hf17": 2.006, "Hf8": 2.126, "Hf25": 2.14}, "bond_angles_degrees": [105.1, 120.3, 122.4], "iao_charge": -0.78, "iao_charge_in_the_clean_stack": -0.79}, {"atom": "Hf17", "bonds_angstrom": {"O194": 1.95, "O220": 2.006, "O219": 2.034, "O56": 2.055, "O211": 2.099}, "iao_charge": 1.57, "iao_charge_in_the_clean_stack": 1.56}], "distances_across_the_defect_angstrom": {"Hf24–Hf20": 3.66, "Hf24–Hf40": 4.73, "Hf40–Hf20": 4.83}, "new_bonds_angstrom": {"Hf14–O171": 2.52, "Hf40–O209": 2.09}, "broken_bonds_angstrom": {"Hf3–O114": 3.24, "Hf10–O220": 3.05, "Hf17–O78": 3.15, "Hf28–O89": 2.86, "Hf33–O195": 3.01, "Hf40–O50": 3.15}, "largest_move_of_a_host_atom_angstrom": {"within 5 Å": 1.16, "beyond": 0.82}, "included_correction_for_periodic_images_eV": 0.14}], "passivated_in_HSE06": [{"charge": "+2", "net_spin_moment_mu_B": 0, "atoms": [{"atom": "Al226", "bonds_angstrom": {"O72": 1.702, "O162": 1.764, "O191": 1.81, "O195": 1.848}, "bond_angles_degrees": [102.4, 107.7, 107.9, 112.2, 112.3, 114.2], "iao_charge": 1.36}, {"atom": "Al227", "bonds_angstrom": {"O46": 1.749, "O50": 1.813, "O198": 1.862, "O114": 1.908}, "bond_angles_degrees": [86.4, 100.0, 102.8, 109.2, 123.3, 132.4], "iao_charge": 1.31}, {"atom": "Hf20", "bonds_angstrom": {"O91": 2.017, "O69": 2.052, "O106": 2.056, "O50": 2.117, "O109": 2.167, "O195": 2.212}, "iao_charge": 1.58, "iao_charge_in_the_clean_stack": 1.57}, {"atom": "Hf10", "bonds_angstrom": {"O179": 1.911, "O177": 2.035, "O215": 2.037, "O91": 2.148, "O210": 2.213, "O220": 2.703}, "iao_charge": 1.61, "iao_charge_in_the_clean_stack": 1.6}, {"atom": "O195", "bonds_angstrom": {"O80": 1.458, "Al226": 1.848, "Hf20": 2.212}, "bond_angles_degrees": [78.1, 117.8, 157.7], "iao_charge": -0.47, "iao_charge_in_the_clean_stack": -0.82}, {"atom": "Hf28", "bonds_angstrom": {"O75": 2.001, "O216": 2.02, "O115": 2.035, "O183": 2.051, "O92": 2.13, "O212": 2.339}, "iao_charge": 1.59, "iao_charge_in_the_clean_stack": 1.59}, {"atom": "O89", "bonds_angstrom": {"Hf26": 1.985, "Hf2": 2.199, "Hf31": 2.228}, "bond_angles_degrees": [88.2, 111.0, 147.8], "iao_charge": -0.77, "iao_charge_in_the_clean_stack": -0.8}, {"atom": "Hf33", "bonds_angstrom": {"O189": 1.978, "O215": 2.079, "O219": 2.107, "O107": 2.11, "O77": 2.121, "O106": 2.148}, "iao_charge": 1.56, "iao_charge_in_the_clean_stack": 1.56}], "new_bonds_angstrom": {"Hf10–O210": 2.21, "Hf14–O171": 2.47, "Hf35–O120": 2.71, "O46–Al227": 1.75, "O50–Al227": 1.81, "O72–Al226": 1.7, "O80–O195": 1.46, "O114–Al227": 1.91, "O162–Al226": 1.76, "O191–Al226": 1.81, "O195–Al226": 1.85, "O198–Al227": 1.86}, "broken_bonds_angstrom": {"Hf10–O195": 4.04, "Hf28–O89": 3.0, "Hf33–O195": 3.45}, "largest_move_of_a_host_atom_angstrom": {"within 5 Å": 1.36, "beyond": 0.59}, "included_correction_for_periodic_images_eV": -0.23}, {"charge": "+1", "net_spin_moment_mu_B": 1, "atoms": [{"atom": "Al226", "bonds_angstrom": {"O72": 1.747, "O162": 1.8, "O195": 1.822, "O191": 1.848, "O80": 1.95}, "iao_charge": 1.3}, {"atom": "Al227", "bonds_angstrom": {"O46": 1.753, "O50": 1.813, "O198": 1.862, "O114": 1.893}, "bond_angles_degrees": [86.8, 101.6, 103.5, 108.3, 122.7, 131.3], "iao_charge": 1.32}, {"atom": "Hf20", "bonds_angstrom": {"O195": 2.019, "O91": 2.059, "O106": 2.071, "O50": 2.124, "O69": 2.146, "O109": 2.166}, "iao_charge": 1.57, "iao_charge_in_the_clean_stack": 1.57}, {"atom": "O195", "bonds_angstrom": {"Al226": 1.822, "Hf20": 2.019}, "bond_angles_degrees": [161.5], "iao_charge": -0.61, "iao_charge_in_the_clean_stack": -0.82}, {"atom": "O80", "bonds_angstrom": {"Al226": 1.95, "Hf3": 2.054, "Hf6": 2.233}, "bond_angles_degrees": [101.6, 120.2, 137.4], "iao_charge": -0.67, "iao_charge_in_the_clean_stack": -0.8}, {"atom": "Hf10", "bonds_angstrom": {"O179": 1.909, "O177": 2.033, "O215": 2.042, "O91": 2.145, "O210": 2.205, "O220": 2.82}, "iao_charge": 1.63, "iao_charge_in_the_clean_stack": 1.6}, {"atom": "Hf17", "bonds_angstrom": {"O194": 1.968, "O220": 2.005, "O219": 2.023, "O56": 2.058, "O211": 2.107}, "iao_charge": 1.57, "iao_charge_in_the_clean_stack": 1.56}, {"atom": "O78", "bonds_angstrom": {"Hf3": 1.937, "Hf25": 1.989}, "bond_angles_degrees": [112.6], "iao_charge": -0.74, "iao_charge_in_the_clean_stack": -0.78}], "new_bonds_angstrom": {"Hf10–O210": 2.2, "Hf14–O171": 2.5, "O46–Al227": 1.75, "O50–Al227": 1.81, "O72–Al226": 1.75, "O80–Al226": 1.95, "O114–Al227": 1.89, "O162–Al226": 1.8, "O191–Al226": 1.85, "O195–Al226": 1.82, "O198–Al227": 1.86}, "broken_bonds_angstrom": {"Hf10–O195": 3.64, "Hf17–O78": 2.86, "Hf28–O89": 2.93, "Hf33–O195": 3.44}, "largest_move_of_a_host_atom_angstrom": {"within 5 Å": 1.13, "beyond": 0.58}, "hirshfeld_spins": {"O195": 0.53, "O80": 0.38}, "hyperfine_couplings_MHz": [{"atom": "O195", "isotope": "O-17", "isotropic": -57.4, "principal_values": [-239.7, 32.1, 35.4]}, {"atom": "O80", "isotope": "O-17", "isotropic": -79.2, "principal_values": [-214.9, -11.8, -10.8]}, {"atom": "Al226", "isotope": "Al-27", "isotropic": -24.6, "principal_values": [-26.1, -24.6, -23.2]}, {"atom": "O79", "isotope": "O-17", "isotropic": -11.5, "principal_values": [-21.7, -6.5, -6.3]}], "localised_orbitals": [{"eV": 2.45, "spin": "down", "filling": 0.0, "share_on_the_near_atoms": 0.89, "largest_shares": {"O195": 0.46, "O80": 0.33}}], "included_correction_for_periodic_images_eV": -0.16}, {"charge": "0", "net_spin_moment_mu_B": 0, "atoms": [{"atom": "Al226", "bonds_angstrom": {"O72": 1.718, "O80": 1.764, "O162": 1.793, "O191": 1.826}, "bond_angles_degrees": [104.4, 105.1, 105.6, 106.9, 110.5, 122.9], "iao_charge": 1.33}, {"atom": "Al227", "bonds_angstrom": {"O46": 1.728, "O209": 1.807, "O207": 1.82, "O198": 1.828}, "bond_angles_degrees": [85.6, 100.0, 104.4, 111.3, 112.5, 135.9], "iao_charge": 1.36}, {"atom": "Hf20", "bonds_angstrom": {"O50": 2.007, "O195": 2.056, "O91": 2.152, "O106": 2.158, "O80": 2.18, "O109": 2.226, "O69": 2.465}, "iao_charge": 1.59, "iao_charge_in_the_clean_stack": 1.57}, {"atom": "Hf1", "bonds_angstrom": {"O210": 1.925, "O224": 1.994, "O215": 2.04, "O47": 2.056, "O43": 2.18}, "iao_charge": 1.59, "iao_charge_in_the_clean_stack": 1.58}, {"atom": "O79", "bonds_angstrom": {"Hf3": 2.033, "Hf35": 2.081, "Hf6": 2.264}, "bond_angles_degrees": [99.2, 108.2, 117.6], "iao_charge": -0.78, "iao_charge_in_the_clean_stack": -0.74}, {"atom": "Hf6", "bonds_angstrom": {"O107": 2.019, "O119": 2.094, "O171": 2.147, "O77": 2.157, "O98": 2.184, "O79": 2.264, "O191": 2.332}, "iao_charge": 1.59, "iao_charge_in_the_clean_stack": 1.6}, {"atom": "O80", "bonds_angstrom": {"Al226": 1.764, "Hf3": 2.125, "Hf20": 2.18}, "bond_angles_degrees": [105.1, 125.1, 129.7], "iao_charge": -0.85, "iao_charge_in_the_clean_stack": -0.8}, {"atom": "Hf17", "bonds_angstrom": {"O194": 1.965, "O220": 2.01, "O219": 2.029, "O56": 2.072, "O211": 2.079}, "iao_charge": 1.56, "iao_charge_in_the_clean_stack": 1.56}], "new_bonds_angstrom": {"Hf6–O79": 2.26, "Hf20–O80": 2.18, "Hf35–O120": 2.27, "O46–Al227": 1.73, "O72–Al226": 1.72, "O80–Al226": 1.76, "O162–Al226": 1.79, "O191–Al226": 1.83, "O198–Al227": 1.83, "O207–Al227": 1.82, "O209–Al227": 1.81}, "broken_bonds_angstrom": {"Hf1–O79": 3.16, "Hf6–O80": 3.41, "Hf17–O78": 2.84, "Hf35–O43": 3.24}, "largest_move_of_a_host_atom_angstrom": {"within 5 Å": 1.39, "beyond": 0.79}, "included_correction_for_periodic_images_eV": -0.01, "near_atoms_angstrom": {"O162": [-0.78, -1.84, 0.81], "O80": [0.66, -1.33, -1.58], "O114": [-1.7, -0.17, -1.35], "Al226": [0.76, -2.19, -0.04], "O50": [1.16, 1.67, -1.69], "Al227": [-1.58, 2.28, 0.68], "O46": [-0.11, 2.44, 1.58], "O207": [-2.43, 0.87, 1.43], "O72": [2.09, -2.02, 1.04], "Hf20": [2.06, 0.06, -2.49], "Hf3": [-1.0, -1.39, -2.9], "O198": [-2.08, 2.56, -1.06], "O109": [0.31, -0.1, -3.85], "O195": [3.17, -1.54, -1.84], "O191": [0.65, -3.96, -0.48], "O210": [-3.17, -2.7, -0.59], "O91": [3.86, 0.81, -1.58], "Si136": [-3.16, 0.77, 2.95], "O79": [-1.08, -3.41, -2.72], "Si126": [3.61, -2.49, 1.27], "O209": [-2.74, 3.6, 1.08], "O98": [-0.02, 4.64, -1.94], "O48": [-3.03, 2.35, 3.36], "O69": [2.89, 1.98, -3.81], "O106": [2.76, -0.93, -4.28], "O107": [1.6, -3.1, -3.96], "Si153": [0.9, -5.25, 0.5], "Hf6": [0.89, -4.53, -2.72], "Hf19": [-3.83, 3.86, -0.73], "Si148": [-3.25, 3.75, 2.64], "O77": [2.95, -4.31, -2.13], "Hf1": [-4.02, -4.0, -1.74], "O220": [-5.15, 0.55, -3.24], "O43": [-2.75, 5.22, -1.77], "O215": [5.37, -2.77, -1.98], "Hf35": [-1.9, -4.19, -4.47], "O119": [1.95, 4.94, -3.7], "O224": [-3.8, -3.94, -3.72], "O171": [-0.27, -5.25, -4.38], "O56": [-3.95, 1.58, -5.67], "O219": [5.28, -1.89, -4.46], "Hf17": [-5.06, -0.09, -5.14], "O47": [-5.14, 5.5, -0.9], "O194": [4.51, 0.69, -6.25], "O211": [-4.14, -1.41, -6.46]}}, {"charge": "−1", "net_spin_moment_mu_B": 1, "atoms": [{"atom": "Al226", "bonds_angstrom": {"O72": 1.721, "O162": 1.764, "O80": 1.775, "O191": 1.805}, "bond_angles_degrees": [87.9, 106.5, 107.3, 108.4, 113.8, 131.7], "iao_charge": 1.33}, {"atom": "Al227", "bonds_angstrom": {"O46": 1.746, "O98": 1.815, "O50": 1.83, "O198": 1.876}, "bond_angles_degrees": [83.4, 88.6, 107.7, 116.6, 120.6, 130.0], "iao_charge": 1.31}, {"atom": "Hf20", "bonds_angstrom": {"O195": 2.024, "O50": 2.094, "O69": 2.104, "O106": 2.129, "O91": 2.132, "O109": 2.19}, "iao_charge": 1.58, "iao_charge_in_the_clean_stack": 1.57}, {"atom": "Hf34", "bonds_angstrom": {"O119": 2.058, "O193": 2.082, "O98": 2.093, "O180": 2.234, "O50": 2.252, "O86": 2.347, "O69": 2.451}, "iao_charge": 1.36, "iao_charge_in_the_clean_stack": 1.5}, {"atom": "Hf6", "bonds_angstrom": {"O107": 2.018, "O77": 2.099, "O171": 2.105, "O119": 2.147, "O191": 2.282, "O80": 2.315}, "iao_charge": 1.45, "iao_charge_in_the_clean_stack": 1.6}, {"atom": "Hf2", "bonds_angstrom": {"O97": 2.023, "O103": 2.029, "O108": 2.049, "O120": 2.098, "O211": 2.13, "O89": 2.167}, "iao_charge": 1.52, "iao_charge_in_the_clean_stack": 1.54}, {"atom": "O105", "bonds_angstrom": {"Hf31": 2.023, "Hf29": 2.181, "Hf39": 2.195}, "bond_angles_degrees": [105.6, 114.3, 139.2], "iao_charge": -0.78, "iao_charge_in_the_clean_stack": -0.77}, {"atom": "O98", "bonds_angstrom": {"Al227": 1.815, "Hf14": 2.069, "Hf34": 2.093}, "bond_angles_degrees": [100.8, 101.0, 105.1], "iao_charge": -0.82, "iao_charge_in_the_clean_stack": -0.76}], "new_bonds_angstrom": {"Hf14–O171": 2.44, "Hf39–O105": 2.2, "O46–Al227": 1.75, "O50–Al227": 1.83, "O72–Al226": 1.72, "O80–Al226": 1.78, "O98–Al227": 1.81, "O162–Al226": 1.76, "O191–Al226": 1.8, "O198–Al227": 1.88}, "broken_bonds_angstrom": {"Hf2–O105": 3.05, "Hf6–O98": 3.19, "Hf28–O89": 3.32}, "largest_move_of_a_host_atom_angstrom": {"within 5 Å": 0.99, "beyond": 0.82}, "hirshfeld_spins": {"Hf34": 0.34, "Hf6": 0.34}, "hyperfine_couplings_MHz": [{"atom": "Hf6", "isotope": "Hf-177", "isotropic": 77.4, "principal_values": [58.5, 72.8, 100.8]}, {"atom": "Hf34", "isotope": "Hf-177", "isotropic": 73.2, "principal_values": [57.7, 75.1, 86.7]}, {"atom": "Al227", "isotope": "Al-27", "isotropic": 47.2, "principal_values": [46.7, 46.7, 48.3]}, {"atom": "O98", "isotope": "O-17", "isotropic": -16.7, "principal_values": [-24.8, -13.0, -12.4]}], "localised_orbitals": [{"eV": 4.1, "spin": "up", "filling": 1.0, "share_on_the_near_atoms": 0.68, "largest_shares": {"Hf6": 0.28, "Hf34": 0.28, "O119": 0.09, "O180": 0.06}}], "included_correction_for_periodic_images_eV": 0.13}, {"charge": "−2", "net_spin_moment_mu_B": 0, "atoms": [{"atom": "Al226", "bonds_angstrom": {"O72": 1.75, "O162": 1.795, "O80": 1.835, "O191": 1.918}, "bond_angles_degrees": [80.6, 95.6, 100.6, 106.8, 108.1, 145.0], "iao_charge": 1.13}, {"atom": "Al227", "bonds_angstrom": {"O46": 1.762, "O50": 1.799}, "bond_angles_degrees": [108.4], "iao_charge": 0.73}, {"atom": "Hf20", "bonds_angstrom": {"O195": 2.011, "O91": 2.101, "O106": 2.116, "O50": 2.182, "O109": 2.187, "O69": 2.222}, "iao_charge": 1.49, "iao_charge_in_the_clean_stack": 1.57}], "new_bonds_angstrom": {"O46–Al227": 1.76, "O50–Al227": 1.8, "O72–Al226": 1.75, "O80–Al226": 1.83, "O162–Al226": 1.79, "O191–Al226": 1.92}, "largest_move_of_a_host_atom_angstrom": {"within 5 Å": 0.6, "beyond": 0.64}, "localised_orbitals": [{"eV": 2.75, "spin": "both", "filling": 1.0, "share_on_the_near_atoms": 0.94, "largest_shares": {"Al227": 0.46, "Al226": 0.09, "O50": 0.07, "Hf20": 0.07}}], "included_correction_for_periodic_images_eV": 0.27}], "higher_forms_with_the_passivant": {"charge 0": {"r²SCAN": [{"eV_higher": 0.11, "net_spin_moment_mu_B": 0, "new_bonds_angstrom": {"Hf20–O80": 2.17, "Hf35–O120": 2.38, "O44–Si136": 2.04, "O46–Al227": 1.73, "O72–Al226": 1.72, "O80–Al226": 1.76, "O162–Al226": 1.8, "O191–Al226": 1.83, "O198–Al227": 1.83, "O207–Al227": 1.8, "O209–Al227": 1.81}, "broken_bonds_angstrom": {"Hf6–O80": 3.46, "Hf35–O43": 3.07}}, {"eV_higher": 0.37, "net_spin_moment_mu_B": 0, "new_bonds_angstrom": {"O44–Si136": 2.03, "O46–Al227": 1.73, "O72–Al226": 1.73, "O80–Al226": 1.76, "O162–Al226": 1.79, "O191–Al226": 1.79, "O198–Al227": 1.82, "O207–Al227": 1.8, "O209–Al227": 1.81}}, {"eV_higher": 1.2, "net_spin_moment_mu_B": 0, "new_bonds_angstrom": {"Hf14–O171": 2.57, "Hf39–O105": 2.18, "O46–Al227": 1.74, "O50–Al227": 1.85, "O72–Al226": 1.72, "O80–Al226": 1.78, "O98–Al227": 1.84, "O162–Al226": 1.76, "O191–Al226": 1.81, "O198–Al227": 1.86}, "broken_bonds_angstrom": {"Hf2–O105": 3.03, "Hf6–O98": 3.25, "Hf28–O89": 3.32}}, {"eV_higher": 1.89, "net_spin_moment_mu_B": 0, "new_bonds_angstrom": {"Hf10–O210": 2.22, "Hf14–O171": 2.5, "O46–Al227": 1.76, "O50–Al227": 1.81, "O72–Al226": 1.78, "O80–Al226": 2.02, "O114–Al227": 1.92, "O162–Al226": 1.82, "O191–Al226": 1.87, "O195–Al226": 1.79, "O198–Al227": 1.86}, "broken_bonds_angstrom": {"Hf10–O195": 3.55, "Hf33–O195": 3.53}}]}, "charge −1": {"r²SCAN": [{"eV_higher": 0.6, "net_spin_moment_mu_B": 1, "new_bonds_angstrom": {"Hf39–O105": 2.21, "O46–Al227": 1.77, "O50–Al227": 1.88, "O72–Al226": 1.73, "O80–Al226": 1.78, "O162–Al226": 1.76, "O191–Al226": 1.8, "O198–Al227": 1.93}, "broken_bonds_angstrom": {"Hf2–O105": 3.02, "Hf28–O89": 3.3}}]}, "charge −2": {"HSE06": [{"eV_higher": 0.15, "net_spin_moment_mu_B": 0, "new_bonds_angstrom": {"Hf6–O180": 2.81, "Hf9–O64": 2.55, "Hf9–O100": 2.21, "Hf14–O171": 2.5, "Hf20–O80": 2.17, "Hf35–O120": 2.46, "Hf36–Al227": 3.13, "Hf39–O105": 2.15, "O44–Si136": 1.86, "O46–Al227": 1.79, "O50–Al227": 1.88, "O72–Al226": 1.73, "O80–Al226": 1.77, "O162–Al226": 1.77, "O191–Al226": 1.83}, "broken_bonds_angstrom": {"Hf2–O105": 3.01, "Hf6–O80": 3.52, "Hf9–O204": 3.23, "Hf11–O69": 3.09, "Hf17–O78": 2.99, "Hf28–O89": 3.34}}], "r²SCAN": [{"eV_higher": 0.03, "net_spin_moment_mu_B": 0, "new_bonds_angstrom": {"Hf6–O180": 2.82, "Hf9–O64": 2.55, "Hf9–O100": 2.21, "Hf14–O171": 2.5, "Hf20–O80": 2.17, "Hf35–O120": 2.44, "Hf36–Al227": 3.12, "Hf37–O186": 2.62, "Hf39–O105": 2.16, "O44–Si136": 1.85, "O46–Al227": 1.79, "O50–Al227": 1.88, "O72–Al226": 1.73, "O80–Al226": 1.77, "O162–Al226": 1.77, "O191–Al226": 1.83}, "broken_bonds_angstrom": {"Hf2–O105": 3.02, "Hf6–O80": 3.52, "Hf9–O204": 3.22, "Hf11–O69": 3.05, "Hf17–O78": 2.98, "Hf28–O89": 3.33}}, {"eV_higher": 0.51, "net_spin_moment_mu_B": 0, "new_bonds_angstrom": {"Hf14–O171": 2.38, "Hf39–O105": 2.23, "O46–Al227": 1.76, "O50–Al227": 1.81, "O72–Al226": 1.73, "O80–Al226": 1.77, "O98–Al227": 1.81, "O162–Al226": 1.77, "O191–Al226": 1.81, "O198–Al227": 1.89}, "broken_bonds_angstrom": {"Hf2–O105": 3.07, "Hf6–O98": 3.19, "Hf28–O89": 3.28}}]}}, "charges_tried_and_not_held_with_the_passivant": {"r²SCAN": {"−3": "an electron lay in the stack's own empty states, wholly or in part", "−4": "an electron lay in the stack's own empty states, wholly or in part"}}, "run_times": ["r²SCAN relaxation in our DFT code, 44 runs (224 to 225 atoms): 109 to 1,683 s each on 16 vCPUs (AMD EPYC, AMD EPYC 9755, Intel Xeon, Intel Xeon 6975P-C, Intel Xeon Platinum 8488C).", "search of the defect's forms with the learned potential PET-MAD, 4 runs (224 atoms): 139 to 1,032 s each on 16 vCPUs (AMD EPYC, Intel Xeon).", "r²SCAN single point with a search for lower states in our DFT code, 11 runs (224 to 225 atoms): 203 to 2,052 s each on 16 vCPUs (AMD EPYC, Intel Xeon).", "r²SCAN rough single points on the proposed forms in our DFT code, 8 runs (224 atoms): 68 to 267 s each on 16 vCPUs (AMD EPYC, AMD EPYC 9R45, Intel Xeon).", "relaxations with a learned potential, and not DFT, 14 runs (224 atoms): 7 to 20 s each on one shared H100.", "HSE06 relaxation in our DFT code, 9 runs (224 to 225 atoms): 468 to 1,723 s each on 16 vCPUs (AMD EPYC, Intel Xeon).", "HSE06 single point with a search for lower states in our DFT code (225 atoms): 48 s on one H200.", "HSE06 relaxation in our DFT code, 3 runs (224 atoms): 609 to 4,253 s each on 32 vCPUs (AMD EPYC, AMD EPYC 9755, Intel Xeon).", "HSE06 single point with a search for lower states in our DFT code, 8 runs (224 atoms): 845 to 2,502 s each on 32 vCPUs (AMD EPYC, AMD EPYC 9755, Intel Xeon).", "HISS single point with a search for lower states in our DFT code, 3 runs (224 atoms): 61 to 74 s each on one H100.", "HISS single point with a search for lower states in our DFT code (225 atoms): 75 s on one H200.", "TASK single point with a search for lower states in our DFT code, 3 runs (224 atoms): 15 to 24 s each on one H100.", "TASK single point with a search for lower states in our DFT code, 6 runs (224 to 225 atoms): 191 to 1,013 s each on 16 vCPUs (AMD EPYC, Intel Xeon).", "r²SCAN relaxation in our DFT code (225 atoms): 14 s on one H100.", "HISS single point with a search for lower states in our DFT code, 5 runs (224 atoms): 910 to 1,872 s each on 32 vCPUs (AMD EPYC, Intel Xeon)."]}